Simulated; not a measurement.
{"formula": "NaGaSiO4", "space_group": "P6_3", "property": "band gap", "method": {"name": "HSE06, without phonons or spin–orbit coupling, but for the values that name the coupling", "program": "dft", "known_error": "In our tests on crystals other than halides to which it gave 4 to 6 eV, HSE06 missed 14 measured band gaps by 0.4 eV on average, nearly always too narrow, and 28 edges of absorption by as much, either way."}, "values": {"band_gap_eV": 5.87, "gap_type": "direct", "valence_top_at": "Γ", "conduction_bottom_at": "Γ", "least_direct_gap_eV": 5.87, "band_gap_with_spin_orbit_eV": 5.87}, "structure": {"cell": {"a": 8.723, "c": 8.241}, "sites": [["Na", "2a", 0, 0, 0], ["Na", "2b", "1/3", "2/3", 0.0095], ["Na", "2b", "1/3", "2/3", 0.5866], ["Ga", "6c", 0.0288, 0.343, 0.3234], ["Si", "6c", 0.0257, 0.342, 0.7085], ["O", "6c", 0.0881, 0.5345, 0.7914], ["O", "6c", 0.1048, 0.2376, 0.8111], ["O", "6c", 0.1171, 0.3811, 0.5296], ["O", "6c", 0.1885, 0.7785, 0.1921]], "relaxed_in": "r²SCAN", "starting_structure": "a calculated one from the Materials Project"}, "ground_state": {"method": "r²SCAN", "program": "dft", "energy_above_hull_meV_per_atom": 0, "band_gap_eV": 4.69, "magnetic_order": "none"}, "notes_on_the_results": {"notes": ["Spin–orbit coupling doesn't change the gap in r²SCAN on this structure, and so is taken not to change HSE06's."]}, "run_times": {"this_property": ["HSE06 single point with band energies (42 atoms, 3×3×3 k-mesh, bands at 4 k-points): 71 s on 16 vCPUs (AMD EPYC).", "r²SCAN+SOC single point with band energies (42 atoms, 3×3×3 k-mesh, with a search for the band edges over many further k-points): 1.8 min on 16 vCPUs (AMD EPYC).", "Together these used 48 vCPU-minutes.", "Of these, the runs added for a study of the band edges with spin–orbit coupling (methods run: r²SCAN+SOC) used 29 vCPU-minutes.", "A calculation may also rest on runs that weren't added for it."]}}